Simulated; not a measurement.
{"formula": "Ti2CoAl3", "space_group": "P6_3/mmc", "property": "magnetic moments under pressure", "method": {"name": "r²SCAN, from cells of slightly less and more volume with the shape and atoms relaxed, at 0 K", "program": "dft", "known_error": "In our tests of r²SCAN on three strongly magnetic metals, the net moment's fall with pressure was within 12% of the measured one in two of them, but three times too small in YFe₂, and in 29 crystals whose d ln m/d ln V was 1 or more, another meta-GGA found no magnetic order in half, and typically differed by a factor of two in the rest."}, "notes": ["The remaining notes are on the crystal's structure and ground state.", "r²SCAN puts the magnetic metals Cr, Fe and Co too low in energy beside many of their compounds, so one that has been made can seem unstable, most of all where that element is among its competing phases.", "r²SCAN can give a metal moments that are too large, or that the real one lacks, and can choose the wrong order."], "values": {"log_moment_slope_with_log_volume": 1.33, "hydrostatic_bulk_modulus_GPa": 135}, "structure": {"cell": {"a": 5.096, "c": 7.868}, "sites": [["Ti", "4f", "1/3", "2/3", 0.0633], ["Co", "2a", 0, 0, 0], ["Al", "6h", 0.8334, 0.6668, 0.25]], "relaxed_in": "r²SCAN", "starting_structure": "a calculated one from the Alexandria database"}, "ground_state": {"method": "r²SCAN", "program": "dft", "energy_above_hull_meV_per_atom": 51, "magnetic_order": "ferromagnetic"}, "notes_on_the_results": {"notes": ["With 2% less and more volume (steps of 0.02 in ln V), and the shape and atoms relaxed, in the same magnetic order, the pressure changes by +2.81 and −2.57 GPa, which is a bulk modulus of 135 GPa. Each 1% of volume changes a by 0.35% and c by 0.31%.", "The integral of the spin density's size, which is 0.53 μB per atom, changes by −2.53% when squeezed and by +2.78% when stretched, so d ln m/d ln V is 1.33. The net moment changes by −0.053 and +0.059 μB per formula unit."]}, "run_times": {"this_property": ["r²SCAN relaxation in a fixed cell, 5 runs (12 atoms, 700 k-points, spin-polarised): from 8 s (1 step) to 30 s (4 steps) on 16 vCPUs, summing to 85 s."]}}